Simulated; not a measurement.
{"formula": "Ca2TaMoO6", "space_group": "P2_1/m", "property": "effective masses", "method": {"name": "r²SCAN+U without spin–orbit coupling or phonons, as the bare bands' conductivity masses, averaged over each edge's carriers at 300 K", "program": "The DFT code and BoltzTraP2 26.3.1"}, "notes": ["A carrier's mass is the harmonic mean over directions.", "The distance to the next band is the least at one k-point, among the states within 0.1 eV of the edge.", "Spin–orbit coupling on its heavy atoms can change the masses markedly.", "The moments are held in their order, which a real crystal may have lost at 300 K. Another order, even of nearly the same energy, can halve or double a heavy mass.", "These masses can depend strongly on the U, and with the same U two codes differed by a quarter in one of our tests. Real carriers in such a crystal may hop as small polarons, which are left out.", "The remaining notes are on the crystal's structure and ground state.", "The gap in r²SCAN+U may be too narrow, but a U on Mo or W can also open a gap in a crystal that is really a metal.", "r²SCAN+U can choose the wrong magnetic order, or give one to a crystal that really has none."], "caution": "Some of these results are doubtful; see the notes after them.", "values": {"electron_mass_mₑ": 2.6, "electron_masses_by_direction_mₑ": {"along b": 1.2, "along [101]": 4.2, "at 3° from [10−1]": 22}, "electron_density_of_states_mass_mₑ": 4.7, "effective_density_of_conduction_states_at_300_K_per_cm3": 2.6e+20, "distance_to_the_next_conduction_band_of_its_spin_eV": 0.0, "hole_mass_mₑ": 3.8, "hole_masses_by_direction_mₑ": {"along b": 1.5, "at 9° from a": 10, "at 9° from the normal to the ab plane": 25}, "hole_density_of_states_mass_mₑ": 7.6, "effective_density_of_valence_states_at_300_K_per_cm3": 5.3e+20, "distance_to_the_next_valence_band_of_its_spin_eV": 0.0}, "structure": {"cell": {"a": 5.491, "b": 7.855, "c": 5.685, "beta": 90.17}, "sites": [["Ca", "2e", 0.0096, 0.25, 0.5454], ["Ca", "2e", 0.489, 0.25, 0.062], ["Ta", "2a", 0, 0, 0], ["Mo", "2d", 0.5, 0, 0.5], ["O", "2e", 0.6088, 0.25, 0.4551], ["O", "2e", 0.9064, 0.25, 0.9672], ["O", "4f", 0.1874, 0.0508, 0.287], ["O", "4f", 0.2911, 0.0492, 0.8103]], "relaxed_in": "r²SCAN+U (U = 2.7 eV on Mo)", "starting_structure": "a calculated one from the Materials Project"}, "ground_state": {"method": "r²SCAN+U", "program": "dft", "energy_above_hull_meV_per_atom": 0, "magnetic_order": "antiferromagnetic"}, "notes_on_the_results": {"notes": ["Two bands of one spin meet at the valence top, to within 5 meV.", "The magnetic cell is twice as large as the crystal's primitive cell. That folds the bands, so the next band can be the same one, brought from another wavevector."], "on_the_method": {"known_error": "We have no test on magnets or on bands as narrow as its holes', whose masses depend strongly on the functional and the U, and whose real carriers often hop as small polarons."}}, "run_times": {"this_property": ["r²SCAN+U single point with band energies, 6 runs (40 atoms, 90 k-points, spin-polarised): from 54 s (bands at 5 k-points) to 2.9 min (bands at 320 k-points) on 16 vCPUs (AMD EPYC), summing to 12 min.", "BoltzTraP2, band interpolation and Boltzmann transport (40 atoms, 22 bands, 521 irreducible k-points): 25 s on 4 vCPUs (Intel Xeon).", "Together these used 3.3 vCPU-hours."]}}